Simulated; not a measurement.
{"formula": "LaEuH5", "space_group": "I4_1md", "property": "plasma frequency and Fermi velocity", "method": {"name": "r²SCAN", "program": "The DFT code and BoltzTraP2 26.3.1", "known_error": "In our tests on 28 metals, its plasma frequencies missed the measured ones by 13% in the median and were mostly too high, most of all in the magnets Fe and FeSn, at 1.7 and 2.6 times the measured."}, "notes": ["BoltzTraP2 interpolated the bands from 301 irreducible k-points. The sums over the Fermi surface are at 300 K, without spin–orbit coupling. The plasma frequency is Drude's, unscreened. All electrons are taken to have one mean free path λ, which isn't calculated. Correlations that make electrons heavier are left out.", "r²SCAN puts europium's filled 4f states too high, so the real crystal may be a semiconductor, with no Fermi surface.", "These are the figures of the magnetic order that is given, and can change much with that order.", "The remaining notes are on the crystal's structure and ground state.", "r²SCAN can make the volume of a compound of divalent Eu 5% too small.", "r²SCAN can choose the wrong magnetic order in a metal."], "caution": "The crystal's structure or ground state is in some doubt; see the notes after the results.", "structure": {"cell": {"a": 5.611, "c": 11.052}, "sites": [["La", "4a", 0, 0, 0], ["Eu", "4a", 0, 0, 0.4732], ["H", "4a", 0, 0, 0.2314], ["H", "16c", 0.2197, 0.2479, 0.8612]], "relaxed_in": "r²SCAN", "starting_structure": "a calculated one, made by putting other elements into a structure from the Materials Project or the Crystallography Open Database and relaxing it with the learned potential PET-OMat"}, "values": {"plasma_frequency_eV": 1.06, "rms_fermi_velocity_1e5_m_per_s": 1.19, "resistivity_times_mean_free_path_1e-16_ohm_m2": 82.0, "lowest_plasma_frequency_eV": 0.97, "highest_plasma_frequency_eV": 1.11, "resistivity_times_mean_free_path_along_best_axis_1e-16_ohm_m2": 76.6, "resistivity_times_mean_free_path_along_worst_axis_1e-16_ohm_m2": 95.7, "spin_polarisation_of_current_percent": -29}, "ground_state": {"method": "r²SCAN", "program": "dft", "energy_above_hull_meV_per_atom": 0, "magnetic_order": "ferromagnetic"}, "notes_on_the_results": {"notes": ["The plasma frequency is 1.11 eV in the ab plane and 0.97 along c, with a root mean square of 1.06.", "The resistivity times λ is 76.6 × 10⁻¹⁶ Ω m² in the ab plane and 95.7 along c, with a harmonic mean of 82.0.", "The mean plasma frequency is 0.63 eV for the majority spin and 0.86 eV for the minority spin, which add in squares. In these sums the two spins have 0.36 and 0.02 states per eV and atom, with root-mean-square velocities of 0.73 and 3.76 × 10⁵ m/s. With one relaxation time, the current's spin polarisation is 29%, in favour of the minority spin.", "The remaining notes are on the crystal's structure and ground state.", "r²SCAN puts europium's filled 4f states too high, which often closes a gap, and then makes its magnetic order unreliable. In that functional the crystal's electrons nearly fill whole bands, so the real one may well be a semiconductor."]}, "run_times": {"this_property": ["r²SCAN single point with band energies, 5 runs (14 atoms, 600 k-points, spin-polarised): from 28 s (bands at 50 k-points) to 70 s (bands at 320 k-points) on 16 vCPUs (Intel Xeon), summing to 4.0 min.", "BoltzTraP2, band interpolation and Boltzmann transport, 3 runs (14 atoms, 16 bands): from 7 s (301 irreducible k-points) to 8 s (114 irreducible k-points) on 4 vCPUs (AMD EPYC), summing to 23 s.", "Together these used 65 vCPU-minutes."]}}